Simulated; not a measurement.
{"formula": "CaCoTeO5", "space_group": "C2/c", "property": "lattice thermal conductivity", "of": {"temperature_K": 300}, "method": {"name": "harmonic phonons by finite displacements in r²SCAN+U", "program": "Our DFT code for the forces and phonopy 4.13 for the interpolation, with our own scripts for the force constants and sums", "known_error": "In our tests of r²SCAN, 11 of 136 crystals with a measured structure had an imaginary mode, and in 7 crystals whose lowest mode was at 20i to 73i cm⁻¹, VASP's lay within 9 cm⁻¹ of it."}, "notes": ["Wavevectors q are in the reciprocal axes of the conventional cell. After ≡ comes the shortest equivalent one.", "The values leave out spin–orbit coupling.", "The remaining notes are on the crystal's structure and ground state.", "In our tests on oxides, the gap in r²SCAN with a U missed measured ones by 0.5 eV on average, and was about as often too wide as too narrow.", "r²SCAN+U can choose the wrong magnetic order, or give one to a crystal that really has none."], "values": {"conductivity_W_per_m_K": null}, "structure": {"cell": {"a": 6.667, "b": 9.292, "c": 7.41, "beta": 114.43}, "sites": [["Ca", "4e", 0, 0.33, 0.25], ["Co", "4e", 0, 0.6884, 0.25], ["Te", "4a", 0, 0, 0], ["O", "4e", 0, 0.0708, 0.25], ["O", "8f", 0.097, 0.193, 0.5868], ["O", "8f", 0.198, 0.4559, 0.9195]], "relaxed_in": "r²SCAN+U (U = 2.3 eV on Co)", "starting_structure": "a calculated one from the Alexandria database"}, "ground_state": {"method": "r²SCAN+U", "program": "our DFT code", "energy_above_hull_meV_per_atom": 16, "magnetic_order": "antiferromagnetic"}, "notes_on_the_results": {"notes": ["No conductivity was calculated, since the Boltzmann equation needs every phonon to be real.", "There are imaginary modes at 1 of the 6 wavevectors that were calculated. The lowest calculated mode is 50i cm⁻¹ at the zone-boundary point q = (1, 0, 0) ≡ (0, 1, 0). It has 53% of its kinetic energy on Ca, 36% on O and 11% on Co. Ca moves furthest. So the crystal would distort at 0 K, unless zero-point motion prevents it. Heat can make such a structure stable, which harmonic phonons can't show."]}, "run_times": {"this_property": ["Our DFT code, r²SCAN+U single point, 122 runs (spin-polarised): from 25 s (32 atoms, 64 k-points) to 1.9 min (64 atoms, 32 k-points) on 16 vCPUs (AMD EPYC), summing to 2.3 h.", "Our DFT code, PBEsol+U single point, 2 runs (32 atoms, 24 k-points, spin-polarised): 25 s each on 4 vCPUs (AMD EPYC).", "Our DFT code, PBEsol+U single point (32 atoms, 96 k-points, spin-polarised): 30 s on 16 vCPUs (AMD EPYC).", "Our DFT code, PBEsol+U search for the lowest filling of the orbitals (32 atoms, 8 k-points, spin-polarised, light settings): 93 s on 4 vCPUs (AMD EPYC).", "Our DFT code, PBEsol+U relaxation (32 atoms, 24 k-points, spin-polarised, 7 steps): 22 s on 16 vCPUs (AMD EPYC).", "Our DFT code, PBEsol+U single point with band energies, 2 runs (32 atoms, 96 k-points, spin-polarised): 25 s (bands at 11 k-points) and 48 s (bands at 70 k-points) on 16 vCPUs (AMD EPYC).", "Our DFT code, PBEsol+U DFPT permittivity and Born charges with their ground state (32 atoms, 60 k-points, further k-points of its own for the field's response, spin-polarised): 3.0 min on 16 vCPUs (AMD EPYC).", "phonopy, phonon spectrum and thermal properties from given force constants (16 atoms): 6 s on 4 vCPUs (AMD EPYC).", "phonopy, phonon density of states from given force constants (16 atoms): 3 s on 4 vCPUs (AMD EPYC).", "Together these used 38 vCPU-hours."]}}